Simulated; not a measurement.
{"material": "amorphous SiO₂/largely crystalline HfO₂ with an oxide layer of Ge", "family": "dipole layers between amorphous silica and largely crystalline hafnia", "design": {"dopant": "Ge", "codopant": null, "share": 50}, "added_cations_1e14_per_cm2": {"Ge": 7.26}, "method": "Learned potentials made this structure. NEP89 quenched the two films, and PET-MAD relaxed them, and then, with every mass set to 25 u, melted the middle of the stack at 5000 K, held it at 3200 K for 4.5 ps, cooled it to 1400 K in 9 ps and then to 100 K, and relaxed it. r²SCAN at 500 eV (PAW, Γ point, dipole correction) then relaxed it for up to 12 steps, towards 0.12 eV/Å. Atoms tagged 0 stayed where the potentials put them, and those tagged 2 moved as one body. The undoped stacks' and crystalline oxides' values were calculated beforehand in the DFT code, with the same PAW files. A threshold shift is the vacuum step of a blank, which is the same stack with a layer of HfO₂, less this stack's.", "check_against_measurements": "This method missed its check: for six elements, differences between mean shifts were 0.32 V off, where 0.25 was allowed and predicting no change gives 0.44. That supports a large change's direction, and not its size. The other quantities are unchecked. No measured shift was compared for Ge.", "limits": "There is no silicon channel, gate metal or fixed charge, and the layer was put at the interface by hand. The potentials have no explicit long-range electrostatics. PET-MAD's energies favour large dipoles more than r²SCAN's do, so it probably exaggerates differences between layers. The slab's free faces can set its gap. The melt's height is fixed by an assumed volume for each oxide, which the added thickness mostly repeats.", "note": "This is one small glass. Its step scatters from glass to glass by 0.6 to 1.2 V, depending on the layer, so only the mean of many is a prediction. A state's shares are as the DFT code divides it among the atoms, and another division would give other shares.", "zero_of_the_shifts": "The blank only adds HfO₂ to HfO₂, which should shift nothing, yet its vacuum step lies 0.26 ± 0.05 V from that of the stack with no layer, for an unknown cause. So the zero of these shifts is unsure by about that much, and those from the blank were mostly more negative than the measured ones.", "threshold_shift_of_all_cells_V": {"mean": 0.011, "standard_error": 0.078, "cells": 122, "mean_from_the_stack_with_no_layer": 0.277}, "r2SCAN": {"vacuum_step_hafnia_less_silica_eV": -0.93, "slab_gap_eV": 3.374, "highest_filled_state_shares": {"Si": 0.0, "O": 0.95, "Hf": 0.05, "Ge": 0.0}, "lowest_empty_state_shares": {"Si": 0.01, "O": 0.6, "Hf": 0.03, "Ge": 0.36}, "threshold_shift_V": 0.079, "largest_force_left_eV_per_angstrom": 0.078, "dopants": {"Ge": {"effective_coordination_number": 4.08, "oxygen_bond_angstrom": 1.767, "share_of_its_oxygens_on_Si": 0.19, "share_of_its_oxygens_on_Hf": 0.29}}, "Si_O_Si_bridges": 46, "oxygens_on_one_Si": 4, "O_O_bonds": 0}, "structure_from_the_learned_potentials": {"cell_angstrom": [10.5, 10.5, 29.0], "elements": "Si O Si O O O O O O Si O O O O Si Si O Si O Si O O O O Si O Si Si O O Si O O Si Si Si O O O Si O Si O O O Si Si Si Si O O O O O O O O O O O Si Si O O Si O O Si O O O O O O O Hf Hf O O Hf O O O Hf O O Hf O Hf O O Hf O Hf O O Hf Hf O O Hf O O Hf O O O O Hf Hf Hf O O O O O Hf O Hf O O O O O O O O Hf Hf O O O Hf Hf Hf O O O O O O Hf Hf O O O Ge O O O O Ge O O O O Ge Ge O O O O Ge O Ge Ge Ge O", "tags": "000101000011010100011110011110011111011001010010000110010001110111100011112121111121212121212111112212112121222211122122222112111221221212221222111111111111111111111111", "positions_angstrom": [[9.522, 5.212, 6.375], [1.116, 10.161, 7.586], [8.882, 2.516, 6.368], [0.893, 10.256, 13.521], [2.77, 6.05, 5.543], [8.106, 3.175, 12.318], [8.828, 3.955, 5.592], [6.67, 3.954, 8.941], [2.35, 8.626, 5.661], [1.227, 9.735, 5.996], [10.43, 7.917, 12.757], [9.677, 5.438, 12.389], [7.623, 1.512, 6.101], [4.248, 8.398, 9.924], [9.323, 7.994, 6.315], [3.343, 4.398, 9.135], [2.025, 3.406, 5.28], [4.542, 7.228, 8.826], [2.175, 1.933, 7.331], [2.203, 0.226, 12.638], [8.42, 1.265, 10.484], [0.778, 1.754, 9.522], [2.09, 1.606, 11.777], [5.944, 7.46, 8.007], [6.15, 8.318, 6.627], [2.59, 9.496, 11.657], [0.154, 6.634, 11.855], [0.038, 8.158, 9.29], [2.87, 0.175, 9.324], [8.635, 5.38, 7.743], [1.447, 2.0, 5.874], [7.545, 9.426, 10.897], [6.052, 2.287, 10.856], [7.428, 9.699, 12.538], [9.319, 4.044, 11.655], [1.346, 2.644, 10.774], [1.71, 0.561, 5.153], [4.228, 3.077, 9.287], [1.754, 6.35, 12.074], [3.375, 7.465, 6.111], [9.518, 6.581, 5.533], [7.396, 1.876, 11.629], [7.717, 8.217, 6.207], [4.212, 5.756, 9.484], [3.365, 7.484, 7.737], [2.111, 4.739, 6.257], [10.234, 9.11, 13.792], [8.258, 4.146, 8.718], [6.875, 0.624, 7.268], [3.033, 4.495, 7.552], [9.944, 7.774, 7.821], [1.554, 8.407, 17.154], [0.145, 3.155, 11.692], [5.924, 9.937, 6.72], [8.842, 2.826, 7.966], [9.856, 9.555, 9.775], [4.935, 7.755, 5.656], [0.576, 4.932, 6.755], [10.242, 9.147, 5.627], [1.627, 8.342, 9.498], [8.424, 10.291, 9.767], [5.755, 2.69, 9.331], [5.98, 1.523, 8.26], [10.216, 6.937, 10.324], [2.849, 9.229, 10.078], [8.942, 4.373, 10.134], [8.822, 9.743, 13.348], [1.67, 0.915, 8.483], [10.326, 1.927, 5.997], [8.086, 10.448, 8.113], [2.112, 3.971, 10.147], [2.382, 4.997, 14.292], [6.717, 9.507, 18.245], [6.418, 8.657, 13.244], [1.413, 4.745, 23.842], [1.399, 0.043, 18.417], [8.418, 6.19, 22.312], [10.12, 9.458, 18.203], [1.448, 3.731, 19.944], [10.152, 7.998, 19.701], [6.63, 6.598, 18.245], [1.436, 1.198, 20.166], [6.661, 2.354, 21.836], [10.185, 2.739, 19.71], [1.406, 2.301, 23.78], [10.114, 4.301, 18.29], [3.162, 3.597, 23.419], [3.259, 6.454, 18.191], [6.663, 3.604, 23.423], [6.308, 1.616, 18.055], [4.916, 9.995, 23.839], [3.155, 2.595, 19.712], [10.16, 7.597, 21.821], [3.224, 7.823, 19.665], [10.342, 1.407, 18.209], [1.537, 9.056, 19.818], [8.504, 0.071, 18.383], [4.97, 10.478, 18.607], [6.666, 10.324, 22.026], [8.419, 10.002, 23.837], [6.656, 2.745, 19.764], [3.166, 5.068, 22.027], [3.211, 1.124, 18.298], [6.692, 7.974, 19.715], [10.163, 10.323, 22.015], [4.893, 3.785, 19.949], [3.161, 2.347, 21.831], [8.474, 6.515, 20.182], [4.916, 0.938, 22.317], [10.166, 8.851, 23.405], [1.414, 0.935, 22.304], [10.155, 2.351, 21.825], [3.72, 9.007, 17.916], [2.636, 10.345, 16.025], [8.439, 9.044, 19.99], [8.414, 2.309, 23.788], [4.916, 6.186, 22.315], [6.726, 4.139, 18.197], [3.167, 8.849, 23.409], [6.676, 7.602, 21.83], [3.17, 7.595, 21.826], [3.168, 10.32, 22.018], [4.91, 4.747, 23.847], [8.331, 1.287, 20.022], [4.916, 9.039, 20.057], [1.416, 7.554, 23.774], [4.984, 1.244, 20.209], [1.55, 5.166, 18.366], [8.354, 5.306, 18.599], [8.426, 7.558, 23.787], [6.665, 5.074, 22.033], [4.786, 8.231, 15.624], [8.414, 0.942, 22.31], [1.415, 6.181, 22.308], [4.926, 5.225, 18.474], [4.909, 2.304, 23.792], [8.391, 3.822, 20.053], [4.921, 7.555, 23.785], [8.415, 4.752, 23.844], [10.165, 5.068, 22.023], [4.898, 6.472, 20.17], [6.671, 8.852, 23.415], [10.161, 3.598, 23.415], [1.417, 9.995, 23.83], [7.206, 3.325, 15.601], [6.699, 6.184, 14.637], [6.127, 4.58, 15.039], [5.312, 0.94, 15.739], [10.02, 8.434, 15.276], [2.254, 7.825, 14.707], [0.992, 5.838, 16.495], [2.666, 6.573, 13.55], [4.362, 6.758, 13.159], [6.942, 0.752, 12.692], [1.322, 6.495, 19.981], [3.165, 3.958, 18.127], [0.248, 7.402, 16.509], [5.542, 7.515, 14.21], [4.746, 4.864, 16.211], [3.516, 0.495, 13.563], [9.635, 6.993, 17.902], [8.18, 0.756, 16.449], [6.794, 1.739, 16.315], [2.883, 2.55, 15.547], [3.093, 8.596, 16.189], [3.644, 1.008, 15.207], [3.582, 4.042, 15.036], [4.977, 3.785, 13.951]]}, "structure_after_r2SCAN": {"cell_angstrom": [10.5, 10.5, 29.0], "elements": "Si O Si O O O O O O Si O O O O Si Si O Si O Si O O O O Si O Si Si O O Si O O Si Si Si O O O Si O Si O O O Si Si Si Si O O O O O O O O O O O Si Si O O Si O O Si O O O O O O O Hf Hf O O Hf O O O Hf O O Hf O Hf O O Hf O Hf O O Hf Hf O O Hf O O Hf O O O O Hf Hf Hf O O O O O Hf O Hf O O O O O O O O Hf Hf O O O Hf Hf Hf O O O O O O Hf Hf O O O Ge O O O O Ge O O O O Ge Ge O O O O Ge O Ge Ge Ge O", "tags": "000101000011010100011110011110011111011001010010000110010001110111100011112121111121212121212111112212112121222211122122222112111221221212221222111111111111111111111111", "positions_angstrom": [[9.522, 5.212, 6.375], [1.116, 10.161, 7.586], [8.882, 2.516, 6.368], [1.008, 10.41, 13.391], [2.77, 6.05, 5.543], [8.123, 3.263, 12.286], [8.828, 3.955, 5.592], [6.67, 3.954, 8.941], [2.35, 8.626, 5.661], [1.227, 9.735, 5.996], [10.524, 8.001, 12.685], [9.766, 5.488, 12.354], [7.623, 1.512, 6.101], [4.271, 8.415, 9.898], [9.323, 7.994, 6.315], [3.344, 4.414, 9.13], [2.025, 3.406, 5.28], [4.542, 7.228, 8.826], [2.175, 1.933, 7.331], [2.345, 0.322, 12.544], [8.451, 1.337, 10.461], [0.787, 1.748, 9.53], [2.227, 1.71, 11.706], [5.944, 7.46, 8.007], [6.15, 8.318, 6.627], [2.664, 9.553, 11.599], [0.215, 6.7, 11.802], [0.047, 8.205, 9.273], [2.909, 0.191, 9.269], [8.635, 5.38, 7.743], [1.447, 2.0, 5.874], [7.536, 9.517, 10.83], [6.062, 2.301, 10.848], [7.512, 9.801, 12.463], [9.369, 4.094, 11.636], [1.366, 2.684, 10.748], [1.71, 0.561, 5.153], [4.221, 3.091, 9.297], [1.824, 6.439, 11.939], [3.375, 7.465, 6.111], [9.518, 6.581, 5.533], [7.427, 1.949, 11.61], [7.717, 8.217, 6.207], [4.218, 5.763, 9.484], [3.365, 7.484, 7.737], [2.111, 4.739, 6.257], [10.354, 9.271, 13.634], [8.258, 4.146, 8.718], [6.875, 0.624, 7.268], [3.033, 4.495, 7.552], [9.944, 7.774, 7.821], [1.776, 8.506, 16.982], [0.163, 3.156, 11.685], [5.924, 9.937, 6.72], [8.842, 2.826, 7.966], [9.884, 9.612, 9.757], [4.935, 7.755, 5.656], [0.576, 4.932, 6.755], [10.242, 9.147, 5.627], [1.639, 8.376, 9.481], [8.454, 10.359, 9.744], [5.747, 2.694, 9.328], [5.98, 1.523, 8.26], [10.212, 6.983, 10.29], [2.882, 9.253, 10.033], [8.983, 4.393, 10.11], [8.962, 9.899, 13.143], [1.67, 0.915, 8.483], [10.326, 1.927, 5.997], [8.086, 10.448, 8.113], [2.081, 4.02, 10.102], [2.567, 5.103, 14.091], [6.954, 9.769, 17.958], [6.572, 8.727, 13.172], [1.67, 5.096, 23.534], [1.626, 0.348, 18.116], [8.675, 6.541, 22.004], [10.38, 9.745, 17.902], [1.704, 4.048, 19.649], [10.418, 8.309, 19.405], [6.877, 6.878, 17.956], [1.671, 1.534, 19.842], [6.918, 2.705, 21.528], [10.433, 3.038, 19.406], [1.663, 2.652, 23.472], [10.359, 4.578, 18.011], [3.418, 3.948, 23.111], [3.523, 6.718, 17.872], [6.92, 3.955, 23.115], [6.666, 1.851, 17.769], [5.173, 10.346, 23.531], [3.41, 2.894, 19.394], [10.417, 7.948, 21.514], [3.469, 8.12, 19.359], [10.556, 1.698, 17.899], [1.799, 9.388, 19.528], [8.752, 0.341, 18.107], [5.22, 10.765, 18.298], [6.923, 10.675, 21.718], [8.676, 10.353, 23.529], [6.917, 3.047, 19.452], [3.423, 5.419, 21.719], [3.456, 1.397, 17.993], [6.927, 8.274, 19.411], [10.419, 10.674, 21.707], [5.148, 4.104, 19.626], [3.418, 2.698, 21.523], [8.72, 6.839, 19.89], [5.173, 1.29, 22.009], [10.423, 9.202, 23.097], [1.67, 1.286, 21.996], [10.412, 2.702, 21.517], [3.987, 9.252, 17.633], [2.741, 10.471, 15.832], [8.694, 9.357, 19.676], [8.671, 2.66, 23.48], [5.173, 6.537, 22.008], [6.996, 4.414, 17.868], [3.424, 9.2, 23.101], [6.933, 7.953, 21.522], [3.426, 7.946, 21.518], [3.425, 10.671, 21.71], [5.167, 5.098, 23.539], [8.594, 1.601, 19.733], [5.152, 9.364, 19.773], [1.672, 7.905, 23.467], [5.241, 1.575, 19.883], [1.802, 5.446, 18.081], [8.606, 5.591, 18.328], [8.682, 7.909, 23.479], [6.922, 5.426, 21.725], [4.935, 8.242, 15.444], [8.671, 1.294, 22.002], [1.672, 6.532, 22.0], [5.197, 5.519, 18.164], [5.166, 2.655, 23.485], [8.635, 4.136, 19.778], [5.178, 7.906, 23.477], [8.672, 5.103, 23.536], [10.422, 5.42, 21.715], [5.152, 6.798, 19.853], [6.928, 9.203, 23.107], [10.418, 3.949, 23.107], [1.674, 10.346, 23.522], [7.42, 3.372, 15.264], [6.88, 6.227, 14.339], [6.331, 4.619, 14.732], [5.441, 1.004, 15.697], [10.164, 8.668, 15.134], [2.408, 7.984, 14.496], [1.176, 6.017, 16.187], [2.796, 6.694, 13.375], [4.492, 6.836, 12.943], [6.995, 0.835, 12.694], [1.59, 6.815, 19.68], [3.393, 4.22, 17.805], [0.457, 7.585, 16.25], [5.677, 7.535, 14.029], [4.987, 4.972, 15.922], [3.699, 0.551, 13.419], [9.871, 7.249, 17.651], [8.407, 0.82, 16.093], [7.031, 1.812, 16.004], [3.047, 2.663, 15.301], [3.276, 8.713, 16.0], [3.804, 1.113, 15.052], [3.775, 4.147, 14.811], [5.14, 3.812, 13.699]]}, "run_times": ["melt and quench of 2 cells with the learned potential PET-MAD, 64 runs (168 atoms): 2,081 to 5,471 s each on 4 vCPUs (AMD EPYC, Intel Xeon).", "r²SCAN relaxation, 127 runs (168 atoms): 105 to 749 s each on 16 vCPUs (AMD EPYC, Intel Xeon).", "HSE06 single point, 4 runs (168 atoms): 431 to 1,491 s each on 16 vCPUs (AMD EPYC, Intel Xeon)."]}